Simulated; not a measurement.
{"formula": "Ti6Cr7", "space_group": "R-3m", "property": "magnetocrystalline anisotropy and orbital moments", "method": {"name": "r²SCAN with spin–orbit coupling, in the projected form, by second variation, summed by tetrahedra", "program": "dft", "known_error": "On 20 ferromagnetic metals in our tests, given their measured structures and orders, it had the measured easy direction for 16 and the anisotropy constant within a factor of two for 10, but another order can reverse its sign. r²SCAN has no unique form for spins that can tilt. On 60 random magnets with small cells, in the DFT code but with smearing, older PAW data and coarser k-meshes, the spin–orbit part in its multicollinear form, which we trust less, differed from the projected form's by a median of 21%, and had the other sign for 6. In the projected form, second variation came within 10% of self-consistent runs for 56 of the 58 of those that had both."}, "notes": ["The anisotropy is for 0 K, and includes the dipolar energy. We haven't tested the orbital moments against measurements.", "An element's sites are numbered as they come in the structure.", "The remaining notes are on the crystal's structure and ground state.", "r²SCAN puts the magnetic metals Cr, Fe and Co too low in energy beside many of their compounds, so one that has been made can seem unstable, most of all where that element is among its competing phases."], "caution": "The crystal's structure or ground state is in some doubt; see the notes after the results.", "structure": {"cell": {"a": 4.803, "c": 27.014}, "sites": [["Ti", "6c", 0, 0, 0.1677], ["Ti", "6c", 0, 0, 0.351], ["Ti", "6c", 0, 0, 0.4558], ["Cr", "3a", 0, 0, 0], ["Cr", "18h", 0.165, 0.835, 0.7409]], "relaxed_in": "r²SCAN", "starting_structure": "a calculated one from the Open Quantum Materials Database"}, "values": {"anisotropy_constant_MJ_per_m3": -0.014, "anisotropy_energy_meV_per_magnetic_atom": -0.016, "easy_plane_at_right_angles_to": "c", "direction_is_clear_of_the_k_point_error": true, "orbital_moments_μB": {"spins along c": {"Cr1": -0.006}, "spins along a": {"Cr1": -0.005}}}, "ground_state": {"method": "r²SCAN", "program": "dft", "energy_above_hull_meV_per_atom": 137, "magnetic_order": "ferromagnetic", "kind_of_order_is_decided_in_this_method": false}, "notes_on_the_results": {"notes": ["Spin–orbit coupling is added to the collinear state by second variation. In r²SCAN the spin moments within atomic spheres are Ti1 0.05, Ti2 −0.04, Ti3 0.03, Cr1 0.61, Cr2 −0.08 μB.", "The spins lie in the plane at right angles to c. Along c they cost 0.0157 meV per magnetic atom more, so K = −0.0140 MJ/m³, to within about 0.0024 from the k-points and how they are summed.", "In meV per magnetic atom, the energy along a less that along c is made of −0.0084 from spin–orbit coupling in second variation with smearing, −0.0054 from removing the smearing and −0.0019 from the dipolar fields between the atoms (without a sample's shape). Half the change in each element's spin–orbit energy is Ti +0.0109, Cr −0.0193. That splits what two elements cause together equally between them, and would add up to the first part if second order were exact. The shares leave out what removing the smearing adds, so they are at best a rough guide to which element causes the anisotropy.", "Orbital moments are means over a site's atoms, projected on orthogonalised (Löwdin) atomic orbitals, in second variation, and positive where parallel to the atom's spin.", "The dipolar part is summed over the spin density of the run without spin–orbit coupling. It leaves out each atom's field on itself, taking an atom to be all the points that lie nearest to it. With touching spheres as the atoms, it would be −0.0024 meV per magnetic atom, in place of −0.0019.", "In its projected form, r²SCAN sees the spin density only along the direction that is being tested, so a tilt of the spins away from that direction has no exchange field.", "The finest k-mesh has 2,048 points. The directions' energies are summed on it by tetrahedra, which have no smearing but converge more slowly with the k-mesh. The density, the spin and orbital moments and the elements' shares have a Gaussian smearing of 0.1 eV. The PAW data and the cutoff, of 528 eV, are the defaults of the DFT code.", "The remaining notes are on the crystal's structure and ground state.", "The magnetic order is undecided, since the lowest states are too close to rank with confidence. DFT often gives a metal weak moments that the real one lacks, so this one's may not be real."]}, "run_times": {"this_property": ["r²SCAN single point (13 atoms, 256 k-points, spin-polarised): 73 s on 4 vCPUs (Intel Xeon).", "NumPy and SciPy, dipolar sum over the spin density: 11 s on 4 vCPUs (Intel Xeon).", "r²SCAN single point with force-theorem magnetic anisotropy, continued from the converged state (13 atoms, 256 k-points, 2,048-point k-mesh for the non-self-consistent bands, spin-polarised): 8.8 min on 4 vCPUs (Intel Xeon).", "Together these used 41 vCPU-minutes."]}}